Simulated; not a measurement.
{"formula": "YRh2Cu3", "space_group": "P6/mmm", "property": "Bader charges", "method": {"name": "r²SCAN, with Bader's analysis of the density", "program": "our DFT code", "known_error": "In our tests on over 100 crystals, our DFT code's and VASP's mean charges of an element differed by 0.01 e in the median, and by about 0.3 e at most, in perchlorates, where our DFT code's match a calculation with all the electrons."}, "notes": ["A Bader charge is not an oxidation state: in a salt it's usually smaller, and in an alloy it also counts how the atoms share the space.", "Our own script averages the atoms' charges, and gives any maximum of the density on a bond between two like atoms of a non-metal or metalloid to those atoms.", "Electrons between the atoms, as in an electride, count as an atom's unless the density has a maximum there."], "caution": "The crystal's structure or ground state is in some doubt; see the notes after the results.", "values": {"mean_charges_e": {"Y": 1.76, "Rh": -0.71, "Cu": -0.11}, "mean_basin_volumes_Å3": {"Y": 14.8, "Rh": 17.8, "Cu": 13.9}}, "structure": {"cell": {"a": 4.988, "c": 4.274}, "sites": [["Y", "1a", 0, 0, 0], ["Rh", "2c", "1/3", "2/3", 0], ["Cu", "3g", 0.5, 0, 0.5]], "relaxed_in": "r²SCAN", "starting_structure": "a calculated one from the Alexandria database"}, "ground_state": {"method": "r²SCAN", "program": "our DFT code", "energy_above_hull_meV_per_atom": 95, "magnetic_order": "ferromagnetic", "kind_of_order_is_decided_in_this_method": false}, "notes_on_the_results": {"notes": ["The remaining notes are on the crystal's structure and ground state.", "The magnetic order is undecided, since the lowest states are too close to rank with confidence. DFT often gives a metal weak moments that the real one lacks, so this one's may not be real.", "The ground state leaves out spin–orbit coupling, which is strong on Rh, and can change or remove the moments, and with them the order and any gap."]}, "run_times": {"this_property": ["Our DFT code, r²SCAN single point with Bader charges (6 atoms, 1,200 k-points, spin-polarised): 88 s on 4 vCPUs (Intel Xeon)."]}}